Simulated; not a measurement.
{"formula": "Ca2(C2O4)Cl2·2H2O", "space_group": "C2/m", "property": "point defect", "of": {"defect": "N on O's site", "site": ["O", "8j", 0.1108, 0.3178, 0.9916]}, "method": {"name": "HSE06 supercell at one k-point, with the atoms held where r²SCAN left them after a search in PBEsol, and corrected for its size", "program": "VASP 6.6.1, with our DFT code for the band gap and the permittivities, and pydefect 0.10.1 for the correction"}, "notes": ["Only the nearest neighbours are listed, so longer bonds may be left out.", "The remaining notes are on the crystal's structure and ground state.", "The gap in r²SCAN is typically 20 to 30% too narrow, by our tests."], "caution": "Some of these results are doubtful; see the notes after them.", "structure": {"cell": {"a": 9.779, "b": 7.346, "c": 6.931, "beta": 130.84}, "sites": [["Ca", "4i", 0.1364, 0, 0.8866], ["H", "8j", 0.0903, 0.2722, 0.5282], ["C", "4g", 0, 0.3942, 0], ["O", "4h", 0, 0.1895, 0.5], ["O", "8j", 0.1108, 0.3178, 0.9916], ["Cl", "4i", 0.2362, 0, 0.3784]], "relaxed_in": "r²SCAN", "starting_structure": "a measured one from the Crystallography Open Database"}, "values": {"host_band_gap_eV": 5.26, "stable_charges": [1, 0, -1], "transition_levels": [{"charges": "+1/0", "above_valence_band_eV": 2.88, "below_conduction_band_eV": 2.37}, {"charges": "0/-1", "above_valence_band_eV": 3.18, "below_conduction_band_eV": 2.07}]}, "ground_state": {"method": "r²SCAN", "program": "our DFT code", "energy_above_hull_meV_per_atom": 2, "magnetic_order": "none"}, "notes_on_the_results": {"notes": ["Charges from +1 to −1 were calculated, in a supercell of 64 atoms whose images lie 9.8 Å apart. There, at one mean-value k-point, away from Γ, VASP relaxed ten defect structures with PBEsol, and then, with r²SCAN, the best at each charge that the defect held. A relaxation stops, often at its first step in the second functional, once it is predicted to gain under 4 meV more in the first or 8 meV in the second, and that gain is counted. One that runs out of steps may have up to 50 meV left. The size correction (after Kumagai and Oba) uses a static permittivity of 5.9 to 6.7 by axis. Of two sites it is on the one that is lowest at a charge of −1, by 0.00 eV in PBEsol. Its other charges were started only there, and on another site its levels may differ.", "VASP then ran HSE06 on three of the defect's structures and on the perfect cell, with the atoms held. Those are the states that were stable in r²SCAN or might become so, and the hybrid hasn't tested any other charge. The valence-band top is the perfect cell's highest level, moved by r²SCAN's step from its k-point to the true top, and the gap of 5.3 eV is HSE06's by our DFT code.", "As the Fermi level rises through the gap, the defect's charge goes from +1 to 0, then −1. (+1/0) lies 2.88 eV above the valence-band top and 2.37 eV below the conduction-band bottom. (0/−1) lies 3.18 eV above the valence-band top and 2.07 eV below the conduction-band bottom.", "Counting from the valence-band top, the study from r²SCAN's energies, in the same gap, has (+1/0) at 2.80 eV; (0/−1) at 3.21 eV.", "At a charge of −1, it has 1 C at 1.27 Å, where O had 1 C at 1.26 Å. At a charge of 0, with one unpaired electron and 76% of the atoms' spin on one N, it has 1 C at 1.28 Å, where O had 1 C at 1.26 Å. At a charge of +1, it has 1 C at 1.18 Å, where O had 1 C at 1.26 Å.", "HSE06 often makes so wide a gap too narrow, by a few tenths of an eV or, in the widest, by over 2 eV, so levels may lie further from one edge or both than is given, and one just inside the true gap may be missed."], "on_the_method": {"known_error": "Only two deep acceptors' levels were checked, which were 0.06 and 0.13 eV deeper than measured."}}, "run_times": {"this_property": ["Our DFT code, r²SCAN single point (16 atoms, 45 k-points): 8 s on 4 vCPUs (AMD EPYC).", "Our DFT code, HSE06 single point with band energies (16 atoms, 3×3×3 k-mesh, bands at 5 k-points): 40 s on 16 vCPUs (AMD EPYC).", "Our DFT code, r²SCAN single point with band energies (16 atoms, 100 k-points, bands at 4 k-points): 12 s on 4 vCPUs (AMD EPYC).", "Our DFT code, r²SCAN DFPT Γ-point phonons, permittivity and Born charges with their ground state (16 atoms, 45 k-points, further k-points of its own for the field's response): 18 s on 16 vCPUs (AMD EPYC).", "pydefect, finite-size charge corrections, 11 runs: 2 to 4 s each on 4 vCPUs, summing to 24 s.", "Its runs, timed or not, include those on the perfect crystal, and the semilocal search for the defect's structures."]}}